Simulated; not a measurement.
{"formula": "SrGe5", "space_group": "Imma", "property": "relaxed structure and formation energy", "method": {"name": "r²SCAN", "program": "dft", "known_error": "On alloys and other crystals with few anions or none in our tests, it missed measured formation enthalpies by 0.05 eV per atom and volumes by 1.5% on average. Its competing phases and elements may have used any of our builds. Put on one zero, their energies agreed within 0.13 meV per atom in nine of ten, but about one magnetic run in fifty ended in another state."}, "notes": ["A learned potential took the relaxation's first steps, and DFT finished it. No distortion of lower symmetry was looked for, except any that an order of spins or orbitals brings, so the crystal may be unstable against one.", "The hull is built from a list of measured and predicted phases of these elements, in the same method. Most of those were relaxed by a learned potential and then loosely by DFT, which in a few left the potential's cell as it was.", "The states at the Fermi level are averaged over about 0.1 eV.", "A label such as Ge1 counts that element's sites, in the structure's order.", "The formation energy is relative to fcc Sr (ferromagnetic in r²SCAN, unlike the real metal; the moments lower that metal by about 8 meV per Sr atom) and diamond Ge.", "Our list of phases has no other structure of this formula, so none was compared."], "structure": {"cell": {"a": 4.892, "b": 8.39, "c": 13.078}, "sites": [["Sr", "4e", 0, 0.25, 0.0376], ["Ge", "4e", 0, 0.25, 0.2907], ["Ge", "8h", 0, 0.0219, 0.6178], ["Ge", "8h", 0, 0.0971, 0.8129]], "relaxed_in": "r²SCAN", "before_relaxation": {"source": "a guess, made by putting other elements into another crystal's structure, and relaxing or resizing it with learned potentials", "space_group": "Imma", "cell": {"a": 4.948, "b": 8.379, "c": 13.146}, "sites": [["Sr", "4e", 0, 0.25, 0.0381], ["Ge", "4e", 0, 0.25, 0.2878], ["Ge", "8h", 0, 0.0215, 0.622], ["Ge", "8h", 0, 0.0983, 0.8144]]}}, "values": {"formation_energy_eV_per_atom": -0.123, "energy_above_hull_meV_per_atom": 163, "cohesive_energy_eV_per_atom": 3.66, "band_gap_eV": 0.0, "states_at_fermi_level_per_eV_per_atom": 0.24, "unenhanced_sommerfeld_coefficient_mJ_per_K2_per_mol_of_atoms": 0.57, "density_g_per_cm3": 5.58, "volume_Å3_per_atom": 22.36, "magnetic_order": "none", "dimensions_of_bonding": 3, "is_polar": false, "nearest_neighbours_Å": {"Ge–Ge": 2.57, "Sr–Ge": 3.21}, "neighbours": {"Sr": "15 Ge at 3.21 to 3.71 Å", "Ge1": "4 Ge (2 at 2.58 and 2 at 2.67 Å) and 3 Sr (1 at 3.31 and 2 at 3.32 Å) [2 more Ge at 3.21 Å]", "Ge2": "4 Ge (1 at 2.58, 1 at 2.63 and 2 at 2.68 Å) and 4 Sr (2 at 3.51 and 2 at 3.71 Å) [1 more Ge at 3.10 Å]", "Ge3": "7 Ge at 2.57 to 3.21 Å and 2 Sr at 3.21 and 3.51 Å"}, "lowest_mixture_of_other_formulas": [{"formula": "SrGe2", "space_group": "P-3m1", "share_of_atoms": 0.5, "formation_energy_eV_per_atom": -0.572, "structure_is_from": "the Materials Project"}, {"formula": "Ge", "share_of_atoms": 0.5}], "energy_above_that_mixture_meV_per_atom": 163}, "notes_on_the_results": {"notes": ["The relaxed crystal is itself among the listed phases, one built by analogy with a form of BaGe₅.", "No moments survive from a start with parallel spins."]}, "run_times": {"relaxation_and_ground_state": ["The learned potential PET-MAD, first guess at the structure, which DFT may not use (12 atoms): 16 s on 4 vCPUs (AMD EPYC).", "r²SCAN single point, 4 runs (12 atoms): from 14 s (45 k-points, spin-polarised) to 45 s (320 k-points) on 4 vCPUs (Intel Xeon), summing to 1.9 min.", "r²SCAN relaxation, 2 runs (12 atoms): 8 s (135 k-points, 7 steps) and 14 s (320 k-points, 8 steps) on 16 vCPUs (AMD EPYC).", "r²SCAN single point with band energies (12 atoms, 192 k-points, bands at 161 k-points): 27 s on 16 vCPUs (Intel Xeon).", "Together these used 22 vCPU-minutes."]}}